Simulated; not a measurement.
{"formula": "Pd3AuBi8", "space_group": "R-3", "property": "Mössbauer parameters", "of": {"nucleus": "197Au"}, "method": {"name": "r²SCAN+rVV10", "program": "dft", "known_error": "Those of linear gold(I) were 11 to 38% too small, and those of square-planar gold(III) up to 1.9 mm/s off, most of all where the measured one is near zero."}, "notes": ["Spin–orbit coupling is left out, which can move the gradients at and beside Au and Bi. In our tests it moved some heavy elements' by next to nothing, and Bi's in Bi₂Se₃ by over half.", "The line was fitted to shifts from −1.47 to +2.45 mm/s, so one outside that range may be further off."], "values": {"sites": {"Au": {"isomer_shift_mm_per_s": null, "quadrupole_splitting_mm_per_s": 0.06, "Vzz_1e21_V_per_m2": 0.56, "asymmetry": 0, "Vzz_axis": "along c"}}}, "structure": {"cell": {"a": 9.572, "c": 11.803}, "sites": [["Pd", "9d", 0.5, 0, 0.5], ["Au", "3b", 0, 0, 0.5], ["Bi", "6c", 0, 0, 0.13], ["Bi", "18f", 0.008, 0.26, 0.6264]], "relaxed_in": "r²SCAN+rVV10", "starting_structure": "a calculated one, made by putting other elements into a structure from the Materials Project or the Crystallography Open Database and relaxing it with the learned potential PET-OMat"}, "ground_state": {"method": "r²SCAN+rVV10", "program": "dft", "energy_above_hull_meV_per_atom": 18, "magnetic_order": "none"}, "notes_on_the_results": {"notes": ["The parameters are for atoms at rest. Velocities are for the γ ray of 77.3 keV. The splitting has the sign of eQVzz, for the ground level's tabulated quadrupole moment Q of +547 mb (Stone, IAEA, INDC(NDS)-0833, 2021).", "At Au the isomer shift comes out as +3.11 mm/s.", "At Au, a coarser mesh of k-points changes the quadrupole splitting by 0.01 mm/s.", "By Löwdin's projections in the DFT code, Au's d orbitals hold 9.59 electrons, and dxy + dx²−y² − (dxz + dyz)/2 − dz² is −0.03, with z along the axis of Vzz. These counts move charge from anions to cations, so they compare only between sites with like neighbours, and to about 0.03 electron. A positive imbalance makes Vzz more positive, but uneven p orbitals, which aren't counted, often outweigh it.", "The isomer shift is against a source in Pt, from the density at the nucleus by a straight line that is fitted to the measured shifts of 12 sites. It misses those by nearly a fifth of their range, so the shift isn't given as a value."]}, "run_times": {"this_property": ["r²SCAN+rVV10 single point with electric field gradients (12 atoms, 648 k-points): 85 s on 4 vCPUs (Intel Xeon).", "r²SCAN+rVV10 single point with electric field gradients on a coarser k-mesh as a check (12 atoms, 320 k-points): 60 s on 4 vCPUs (Intel Xeon).", "r²SCAN+rVV10 single point (12 atoms, 320 k-points): 21 s on 16 vCPUs (AMD EPYC).", "Together these used 15 vCPU-minutes."]}}